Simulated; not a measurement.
{"formula": "Zr2Be2Tl", "space_group": "Cmmm", "property": "electric field gradients and quadrupole couplings", "method": {"name": "r²SCAN", "program": "dft", "known_error": "In our tests on 74 crystals, 83 quadrupole couplings of various elements lay typically 10% from the measured ones, and within 25% four times in five, though small ones can be far off."}, "notes": ["The gradients are for atoms at rest. Vzz is the tensor's principal value of largest size. A coupling is the size of eQVzz/h, for the isotope's tabulated quadrupole moment Q (Stone, IAEA, INDC(NDS)-0833, 2021).", "Spin–orbit coupling is left out, which can move the gradients at and beside Tl. In our tests it moved some heavy elements' by next to nothing, and Bi's in Bi₂Se₃ by over half.", "We haven't compared a gradient at Tl with measurement, so the known error doesn't cover it."], "caution": "Some of these results are doubtful; see the notes after them.", "structure": {"cell": {"a": 3.589, "b": 12.54, "c": 3.784}, "sites": [["Zr", "4i", 0, 0.1444, 0], ["Be", "4j", 0, 0.2947, 0.5], ["Tl", "2c", 0.5, 0, 0.5]], "relaxed_in": "r²SCAN", "starting_structure": "a calculated one from the Alexandria database"}, "values": {"sites": {"Zr": {"Vzz_1e21_V_per_m2": 0.94, "asymmetry": 0.28, "isotope": "91Zr", "quadrupole_coupling_size_MHz": 3.98, "highest_NQR_line_MHz": 1.18}, "Be": {"Vzz_1e21_V_per_m2": 0.27, "asymmetry": 0.04, "Vzz_axis": "along b", "isotope": "9Be", "quadrupole_coupling_size_MHz": 0.348, "highest_NQR_line_MHz": 0.174}, "Tl": {"Vzz_1e21_V_per_m2": -27.5, "asymmetry": 0.5}}}, "ground_state": {"method": "r²SCAN", "program": "dft", "energy_above_hull_meV_per_atom": 0, "magnetic_order": "none"}, "notes_on_the_results": {"notes": ["At Zr and Tl, a coarser mesh of k-points may change the gradient by up to a quarter, or by 0.04 × 10²¹ V/m² where it is small."]}, "run_times": {"this_property": ["r²SCAN single point with electric field gradients (5 atoms, 4,608 k-points): 17 s on 16 vCPUs (Intel Xeon).", "r²SCAN single point with electric field gradients (5 atoms, 2,160 k-points): 29 s on 4 vCPUs (Intel Xeon).", "Together these used 6.5 vCPU-minutes."]}}